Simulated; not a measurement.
{"formula": "BaB4O6F2", "space_group": "Cc", "property": "refractive index and optical absorption", "method": {"name": "r²SCAN by independent particles, moved to HSE06's gap, without excitons, local fields, phonons or spin–orbit coupling", "program": "dft", "known_error": "In our tests on 54 crystals with direct gaps over 1.2 eV, it missed the refractive index measured below the gap by 3% on average, while Abbe numbers were about a quarter too high, and absorption near the edge was often only half the measured."}, "notes": ["The onsets share the error of HSE06's gap. In our tests on 19 crystals other than halides to which it gave over 6 eV, HSE06 missed the measured gap, mostly an edge of absorption, by 0.65 eV on average, and was usually too narrow.", "The remaining notes are on the crystal's structure and ground state.", "The gap in r²SCAN is typically 20 to 30% too narrow, by our tests."], "caution": "The crystal's structure or ground state is in some doubt; see the notes after the results.", "values": {"refractive_index_at_long_wavelengths": 1.46, "electronic_permittivity": 2.12, "refractive_index_at_589_nm": 1.46, "refractive_index_at_589_nm_by_polarisation": {"perpendicular to the ab plane": 1.42, "along a": 1.49, "along b": 1.49}, "birefringence_at_long_wavelengths": 0.069, "birefringence_at_589_nm": 0.072, "abbe_number": 85, "onset_of_direct_absorption_at_1_per_μm_eV": 7.77, "onset_above_band_gap_eV": 0.8, "onset_of_direct_absorption_at_10_per_μm_eV": 9.12, "direct_absorption_at_589_nm_per_μm": 0, "efficiency_of_an_ideal_solar_cell_0.5_μm_thick_by_direct_absorption_percent": 0.0}, "structure": {"cell": {"a": 6.618, "b": 11.515, "c": 10.223, "beta": 98.55}, "sites": [["Ba", "4a", 0, 0.1942, 0], ["B", "4a", 0.0179, 0.4772, 0.5746], ["B", "4a", 0.0717, 0.265, 0.6437], ["B", "4a", 0.1705, 0.0656, 0.5904], ["B", "4a", 0.3251, 0.3953, 0.1388], ["O", "4a", -0.0206, -0.0259, 0.0989], ["O", "4a", 0.116, 0.3734, 0.5812], ["O", "4a", 0.1188, 0.4204, 0.0747], ["O", "4a", 0.2222, 0.179, 0.6064], ["O", "4a", 0.305, 0.0206, 0.0624], ["O", "4a", 0.3669, 0.2756, 0.1137], ["F", "4a", 0.1239, 0.2812, 0.7858], ["F", "4a", 0.3302, 0.4136, 0.2806]], "relaxed_in": "r²SCAN", "starting_structure": "a calculated one from the Open Quantum Materials Database"}, "ground_state": {"method": "r²SCAN", "program": "dft", "energy_above_hull_meV_per_atom": 27, "magnetic_order": "none"}, "notes_on_the_results": {"notes": ["Every transition is moved up by 1.09 eV, which makes the least direct gap 7.06 eV, as in HSE06. The band gap in HSE06 is 6.97 eV, and without phonons nothing is absorbed between the two.", "The transition across r²SCAN's least direct gap, at Γ, is weak: its Kane energy 2|p|²/m is 0.10 eV, as a mean over polarisations. The first transition at that point whose mean Kane energy is 1 eV or more lies 2.70 eV higher.", "Direct absorption that is under 1 per μm, but can still matter in a thick piece, begins at the least direct gap of 7.06 eV.", "Some polarisation reaches 1 per μm at 7.61 eV, and at 8.23 eV all of them do, a spread of 0.63 eV. The first polarisation lies at 33° from a and the last nearly perpendicular to the ab plane, 67° apart.", "Up to 14 eV, the mean ε₂, smoothed by 0.1 eV, has peaks of 1.3 at 9.4 eV and 2.0 at 11.4 eV.", "The remaining notes are on the crystal's structure and ground state.", "The crystal's relaxation moved far from the starting structure.", "The crystal lies 27 meV per atom above another structure of this formula, one from OQMD in space group P2_1/c."]}, "run_times": {"this_property": ["HSE06 single point with band energies (26 atoms, 18 k-points, bands at 4 k-points): 31 s on 16 vCPUs (AMD EPYC).", "r²SCAN single point with independent-particle optics (26 atoms, 48 k-points, 169 bands, k·p interpolation between the k-points): 2.1 min on 4 vCPUs (AMD EPYC).", "r²SCAN single point with independent-particle optics (26 atoms, 48 k-points, 1 k-point for the optics, 65 empty bands): 56 s on 4 vCPUs (AMD EPYC).", "Together these used 21 vCPU-minutes."]}}